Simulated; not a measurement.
{"material": "amorphous SiO₂/largely crystalline HfO₂ with an oxide layer of 75% Sr and 25% Nd", "family": "dipole layers between amorphous silica and largely crystalline hafnia", "design": {"dopant": "Nd", "codopant": "Sr", "share": 75}, "added_cations_1e14_per_cm2": {"Nd": 1.81, "Sr": 5.44}, "method": "Learned potentials made this structure. NEP89 quenched the two films, and PET-MAD relaxed them, and then, with every mass set to 25 u, melted the middle of the stack at 5000 K, held it at 3200 K for 4.5 ps, cooled it to 1400 K in 9 ps and then to 100 K, and relaxed it. r²SCAN in our DFT code at 500 eV (PAW, Γ point, dipole correction) then relaxed it for up to 12 steps, towards 0.12 eV/Å. Atoms tagged 0 stayed where the potentials put them, and those tagged 2 moved as one body. The undoped stacks' and crystalline oxides' values were calculated beforehand in our DFT code, with the same PAW files. A threshold shift is the vacuum step of a blank, which is the same stack with a layer of HfO₂, less this stack's. The learned potential is poor for open 4f shells, so it melted La in place of Nd, and only the DFT relaxation tells the two apart. There Nd is trivalent, with its 4f electrons held in the core, so their levels are left out of the gap.", "check_against_measurements": "This method missed its check: for six elements, differences between mean shifts were 0.32 V off, where 0.25 was allowed and predicting no change gives 0.44. That supports a large change's direction, and not its size. The other quantities are unchecked. No measured shift was compared for Nd. Measured with Sr alone, in other stacks: the most negative of five caps of unknown dose (Kirsch et al., Applied Physics Letters, 2008), whose shifts were 0.25 to 0.6 V in size (Sivasubramani et al., VLSI Symposium 2007).", "limits": "There is no silicon channel, gate metal or fixed charge, and the layer was put at the interface by hand. The potentials have no explicit long-range electrostatics. PET-MAD's energies favour large dipoles more than r²SCAN's do, so it probably exaggerates differences between layers. The slab's free faces can set its gap. The melt's height is fixed by an assumed volume for each oxide, which the added thickness mostly repeats.", "note": "This is one small glass. Its step scatters from glass to glass by 0.6 to 1.2 V, depending on the layer, so only the mean of many is a prediction. A state's shares are as our DFT code divides it among the atoms, and another division would give other shares.", "caution": "Some of these results are doubtful; see the notes after them.", "zero_of_the_shifts": "The blank only adds HfO₂ to HfO₂, which should shift nothing, yet its vacuum step lies 0.26 ± 0.05 V from that of the stack with no layer, for an unknown cause. So the zero of these shifts is unsure by about that much, and those from the blank were mostly more negative than the measured ones.", "threshold_shift_of_all_cells_V": {"mean": -0.955, "standard_error": 0.083, "cells": 128, "mean_from_the_stack_with_no_layer": -0.69}, "r2SCAN": {"vacuum_step_hafnia_less_silica_eV": -1.349, "slab_gap_eV": 3.993, "highest_filled_state_shares": {"Si": 0.04, "O": 0.94, "Hf": 0.01, "Sr": 0.01, "Nd": 0.0}, "lowest_empty_state_shares": {"Si": 0.0, "O": 0.4, "Hf": 0.6, "Sr": 0.0, "Nd": 0.0}, "threshold_shift_V": -0.626, "largest_force_left_eV_per_angstrom": 0.097, "dopants": {"Nd": {"effective_coordination_number": 5.01, "oxygen_bond_angstrom": 2.371, "share_of_its_oxygens_on_Si": 0.7, "share_of_its_oxygens_on_Hf": 0.4}, "Sr": {"effective_coordination_number": 5.21, "oxygen_bond_angstrom": 2.526, "share_of_its_oxygens_on_Si": 0.58, "share_of_its_oxygens_on_Hf": 0.48}}, "Si_O_Si_bridges": 40, "oxygens_on_one_Si": 16, "O_O_bonds": 0}, "structure_from_the_learned_potentials": {"cell_angstrom": [10.5, 10.5, 29.0], "elements": "Si Si O O O Si O Si Si O O Si O O Si O O O O O O Si O O Si Si Si Si O O O Si O O O O Si O Si O O O O O Si O O O Si O O Si O Si O O Si O O O Si O Si O O O O O Si O Si O O O O Hf O Hf O Hf O O Hf O Hf Hf O O Hf O O O Hf O Hf O Hf O O O Hf O Hf O Hf Hf O Hf O O O O O O O O O O O O Hf O O O O Hf Hf O O Hf O O O Hf Hf Hf O Hf O O Hf O O O Sr Sr O Sr O O Nd Sr O Sr Sr Nd O O O O O", "tags": "01101100010001111011011010111101100111011111110010010011101000001100010021211111222212222112121221111122111221211121212122121212122221222111221111111111111111111", "positions_angstrom": [[5.265, 9.789, 6.152], [7.554, 5.76, 9.174], [8.336, 7.669, 12.277], [4.364, 3.748, 6.557], [8.552, 5.182, 10.34], [1.813, 6.344, 11.674], [2.082, 4.79, 7.208], [4.171, 7.804, 8.166], [0.012, 1.104, 6.879], [4.37, 1.219, 11.934], [4.382, 6.175, 7.885], [0.307, 8.926, 5.888], [2.952, 1.602, 7.362], [1.038, 0.45, 14.936], [7.818, 8.176, 10.761], [7.362, 5.305, 14.856], [7.694, 9.495, 14.166], [5.263, 8.869, 7.53], [10.121, 3.488, 11.358], [7.199, 9.596, 10.815], [6.665, 4.502, 8.678], [3.909, 7.272, 11.138], [1.777, 2.932, 9.08], [0.81, 10.486, 5.991], [0.615, 0.265, 13.39], [8.231, 9.89, 6.125], [8.918, 8.548, 13.587], [6.578, 0.191, 14.264], [0.315, 3.835, 14.025], [10.145, 1.498, 12.9], [0.596, 0.721, 8.378], [4.023, 4.409, 16.447], [1.78, 6.003, 13.243], [3.448, 6.298, 5.517], [4.139, 8.991, 5.226], [6.67, 0.994, 12.822], [2.804, 1.246, 11.563], [7.938, 2.194, 9.206], [2.056, 1.378, 8.696], [4.948, 7.243, 12.332], [9.171, 8.227, 9.751], [2.411, 7.892, 11.646], [6.871, 6.927, 10.138], [3.209, 5.747, 10.972], [10.092, 4.697, 10.282], [2.28, 2.702, 11.927], [1.498, 8.148, 5.097], [10.365, 4.466, 8.684], [9.856, 3.123, 12.962], [6.758, 9.815, 5.466], [2.825, 8.132, 7.307], [6.582, 2.958, 9.336], [8.307, 6.558, 7.977], [2.994, 7.885, 5.7], [4.202, 8.018, 9.744], [2.66, 0.697, 10.016], [5.649, 2.157, 12.29], [8.932, 0.849, 6.516], [10.116, 9.532, 12.978], [9.318, 9.075, 5.199], [3.603, 5.219, 6.777], [0.397, 2.699, 6.769], [4.455, 2.186, 7.164], [5.073, 0.924, 6.327], [6.154, 3.019, 10.974], [0.531, 5.913, 10.818], [5.297, 2.321, 8.563], [10.45, 8.149, 7.306], [1.056, 3.74, 7.878], [7.136, 1.262, 15.341], [9.045, 8.014, 8.136], [8.076, 9.159, 7.558], [2.134, 5.691, 23.843], [2.582, 8.75, 16.36], [9.13, 5.691, 23.84], [9.174, 8.525, 18.691], [0.288, 7.371, 18.125], [3.955, 5.908, 19.844], [9.517, 7.706, 14.764], [7.384, 0.644, 19.759], [9.123, 2.881, 23.899], [2.128, 0.44, 23.849], [0.381, 1.732, 23.477], [0.385, 0.479, 21.894], [9.071, 3.338, 18.479], [9.136, 9.57, 22.38], [9.134, 0.442, 23.851], [0.38, 3.205, 22.091], [3.882, 6.98, 23.476], [3.9, 5.545, 15.346], [7.742, 7.265, 18.098], [5.631, 8.13, 23.903], [7.403, 6.06, 19.72], [5.627, 0.44, 23.836], [1.947, 8.712, 18.27], [7.389, 0.473, 21.893], [2.132, 4.318, 22.372], [9.212, 4.609, 20.172], [3.884, 2.159, 18.252], [9.154, 1.854, 19.94], [5.732, 3.233, 18.611], [5.64, 1.836, 20.065], [9.127, 4.316, 22.374], [7.368, 5.727, 21.894], [0.395, 5.956, 19.703], [3.918, 0.695, 19.796], [8.794, 3.302, 16.394], [5.625, 4.32, 22.376], [2.134, 2.883, 23.9], [9.198, 7.114, 20.163], [2.132, 8.133, 23.902], [2.392, 7.101, 19.459], [2.054, 9.8, 20.169], [5.541, 4.516, 20.236], [7.386, 8.451, 22.091], [7.34, 2.076, 18.249], [5.627, 5.688, 23.854], [9.162, 9.827, 20.288], [3.87, 0.471, 21.888], [0.357, 4.632, 18.159], [5.632, 9.562, 22.372], [5.624, 2.881, 23.9], [2.126, 4.574, 20.143], [3.883, 8.447, 22.083], [5.438, 3.567, 16.458], [3.877, 1.731, 23.47], [2.037, 3.26, 18.469], [3.879, 3.195, 22.075], [5.67, 9.866, 20.156], [7.381, 6.98, 23.478], [0.385, 8.451, 22.081], [0.386, 5.728, 21.889], [7.374, 3.201, 22.081], [0.38, 0.744, 19.781], [0.384, 6.984, 23.472], [2.133, 9.569, 22.374], [3.886, 5.724, 21.892], [7.174, 3.423, 15.129], [3.892, 4.837, 18.057], [3.697, 10.023, 18.158], [7.377, 1.734, 23.472], [9.137, 8.131, 23.903], [5.539, 7.017, 19.581], [7.355, 4.584, 18.389], [5.81, 8.672, 17.841], [6.779, 5.492, 12.53], [7.82, 9.983, 18.097], [9.69, 5.617, 15.708], [5.105, 10.156, 14.804], [0.398, 2.094, 18.077], [3.248, 0.489, 16.032], [8.843, 0.73, 10.7], [0.282, 9.937, 18.155], [9.339, 0.768, 16.284], [3.377, 7.691, 14.246], [2.636, 3.95, 13.732], [8.3, 3.33, 13.321], [5.409, 3.243, 13.491], [2.096, 1.864, 19.97], [2.72, 3.38, 16.29], [1.992, 0.172, 12.517]]}, "structure_after_r2SCAN": {"cell_angstrom": [10.5, 10.5, 29.0], "elements": "Si Si O O O Si O Si Si O O Si O O Si O O O O O O Si O O Si Si Si Si O O O Si O O O O Si O Si O O O O O Si O O O Si O O Si O Si O O Si O O O Si O Si O O O O O Si O Si O O O O Hf O Hf O Hf O O Hf O Hf Hf O O Hf O O O Hf O Hf O Hf O O O Hf O Hf O Hf Hf O Hf O O O O O O O O O O O O Hf O O O O Hf Hf O O Hf O O O Hf Hf Hf O Hf O O Hf O O O Sr Sr O Sr O O Nd Sr O Sr Sr Nd O O O O O", "tags": "01101100010001111011011010111101100111011111110010010011101000001100010021211111222212222112121221111122111221211121212122121212122221222111221111111111111111111", "positions_angstrom": [[5.265, 9.789, 6.152], [7.56, 5.748, 9.164], [8.386, 7.571, 12.241], [4.364, 3.748, 6.557], [8.539, 5.139, 10.333], [1.784, 6.309, 11.646], [2.082, 4.79, 7.208], [4.171, 7.804, 8.166], [0.012, 1.104, 6.879], [4.44, 1.12, 11.826], [4.382, 6.175, 7.885], [0.307, 8.926, 5.888], [2.952, 1.602, 7.362], [1.165, 0.351, 14.785], [7.838, 8.134, 10.759], [7.503, 5.2, 14.721], [7.747, 9.438, 14.031], [5.263, 8.869, 7.53], [10.194, 3.405, 11.244], [7.217, 9.547, 10.842], [6.665, 4.502, 8.678], [3.894, 7.187, 11.078], [1.777, 2.928, 9.081], [0.81, 10.486, 5.991], [0.714, 0.144, 13.257], [8.231, 9.89, 6.125], [8.974, 8.468, 13.523], [6.638, 0.134, 14.101], [0.39, 3.711, 13.89], [10.227, 1.367, 12.763], [0.596, 0.721, 8.378], [4.192, 4.171, 16.148], [1.766, 5.937, 13.203], [3.448, 6.298, 5.517], [4.139, 8.991, 5.226], [6.739, 0.968, 12.686], [2.873, 1.13, 11.484], [7.951, 2.182, 9.149], [2.056, 1.378, 8.696], [4.973, 7.098, 12.231], [9.186, 8.224, 9.745], [2.429, 7.832, 11.638], [6.883, 6.909, 10.12], [3.145, 5.691, 10.892], [10.083, 4.676, 10.265], [2.31, 2.56, 11.86], [1.498, 8.148, 5.097], [10.365, 4.466, 8.684], [9.945, 2.994, 12.827], [6.758, 9.815, 5.466], [2.825, 8.132, 7.307], [6.6, 2.952, 9.297], [8.307, 6.558, 7.977], [2.994, 7.885, 5.7], [4.19, 8.011, 9.736], [2.713, 0.63, 9.935], [5.674, 2.106, 12.194], [8.932, 0.849, 6.516], [10.197, 9.408, 12.906], [9.318, 9.075, 5.199], [3.603, 5.219, 6.777], [0.397, 2.699, 6.769], [4.455, 2.186, 7.164], [5.073, 0.924, 6.327], [6.168, 3.018, 10.917], [0.468, 5.917, 10.829], [5.297, 2.321, 8.563], [10.45, 8.149, 7.306], [1.056, 3.74, 7.878], [7.214, 1.17, 15.19], [9.045, 8.014, 8.136], [8.076, 9.159, 7.558], [2.351, 5.426, 23.486], [2.665, 8.6, 16.058], [9.346, 5.426, 23.483], [9.38, 8.253, 18.331], [0.494, 7.1, 17.777], [4.153, 5.663, 19.498], [9.517, 7.693, 14.772], [7.585, 0.361, 19.412], [9.34, 2.616, 23.542], [2.345, 0.175, 23.492], [0.598, 1.467, 23.12], [0.601, 0.214, 21.536], [9.3, 3.079, 18.176], [9.353, 9.305, 22.023], [9.351, 0.177, 23.494], [0.597, 2.94, 21.734], [4.098, 6.716, 23.118], [4.01, 5.362, 15.116], [7.972, 6.976, 17.725], [5.848, 7.866, 23.545], [7.598, 5.805, 19.355], [5.844, 0.175, 23.479], [2.133, 8.465, 17.953], [7.606, 0.208, 21.536], [2.349, 4.053, 22.015], [9.428, 4.354, 19.833], [4.084, 1.86, 17.882], [9.365, 1.583, 19.613], [5.95, 2.963, 18.297], [5.838, 1.566, 19.733], [9.344, 4.051, 22.016], [7.584, 5.462, 21.536], [0.612, 5.707, 19.364], [4.136, 0.411, 19.445], [9.012, 3.111, 16.112], [5.841, 4.056, 22.019], [2.351, 2.618, 23.543], [9.398, 6.857, 19.812], [2.348, 7.868, 23.544], [2.58, 6.838, 19.136], [2.27, 9.548, 19.824], [5.742, 4.269, 19.885], [7.603, 8.186, 21.733], [7.558, 1.813, 17.932], [5.844, 5.424, 23.497], [9.366, 9.557, 19.934], [4.086, 0.206, 21.531], [0.583, 4.379, 17.833], [5.849, 9.297, 22.015], [5.841, 2.616, 23.543], [2.328, 4.312, 19.824], [4.1, 8.182, 21.726], [5.633, 3.412, 16.213], [4.093, 1.466, 23.112], [2.244, 3.01, 18.168], [4.096, 2.93, 21.718], [5.893, 9.59, 19.805], [7.598, 6.715, 23.12], [0.601, 8.186, 21.723], [0.603, 5.463, 21.531], [7.591, 2.936, 21.724], [0.587, 0.489, 19.44], [0.601, 6.72, 23.114], [2.35, 9.304, 22.017], [4.103, 5.459, 21.534], [7.367, 3.302, 14.954], [3.975, 4.546, 17.752], [3.926, 9.722, 17.828], [7.594, 1.469, 23.114], [9.354, 7.866, 23.546], [5.728, 6.747, 19.135], [7.566, 4.311, 18.066], [6.039, 8.395, 17.36], [6.794, 5.389, 12.442], [8.017, 9.711, 17.746], [9.848, 5.523, 15.544], [5.175, 10.074, 14.616], [0.609, 1.837, 17.755], [3.364, 0.361, 15.823], [8.863, 0.665, 10.584], [0.479, 9.683, 17.83], [9.438, 0.526, 16.018], [3.459, 7.572, 14.102], [2.663, 3.889, 13.578], [8.378, 3.201, 13.128], [5.41, 3.171, 13.392], [2.317, 1.609, 19.637], [2.948, 3.087, 15.904], [2.069, 0.01, 12.374]]}, "notes_on_the_results": {"known_limit": "Where our DFT code holds a lanthanide's 4f shell in the core, it uses pslibrary's PAW files with an added f projector. That projector was set by agreement with VASP, so a repeat in VASP isn't wholly independent. "}, "run_times": ["melt and quench of 2 cells with the learned potential PET-MAD, 64 runs (161 atoms): 1,930 to 5,712 s each on 4 vCPUs (AMD EPYC, Intel Xeon).", "r²SCAN relaxation in our DFT code, 128 runs (161 atoms): 146 to 1,354 s each on 16 vCPUs (AMD EPYC, Intel Xeon).", "HSE06 single point in our DFT code, 4 runs (161 atoms): 535 to 1,103 s each on 16 vCPUs (AMD EPYC, Intel Xeon)."]}